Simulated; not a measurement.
{"formula": "CaSc2Ga3", "space_group": "P4/mmm", "property": "relaxed structure and formation energy", "method": {"name": "r²SCAN", "program": "dft", "known_error": "On alloys and other crystals with few anions or none in our tests, it missed measured formation enthalpies by 0.05 eV per atom and volumes by 1.5% on average. Its competing phases and elements may have used any of our builds. Put on one zero, their energies agreed within 0.13 meV per atom in nine of ten, but about one magnetic run in fifty ended in another state."}, "notes": ["A learned potential took the relaxation's first steps, and DFT finished it. No distortion of lower symmetry was looked for, except any that an order of spins or orbitals brings, so the crystal may be unstable against one.", "The hull is built from a list of measured and predicted phases of these elements, in the same method. Most of those were relaxed by a learned potential and then loosely by DFT, which in a few left the potential's cell as it was.", "In our tests the cohesive energies of 22 transition metals missed by 0.4 eV per atom on average, and a compound carries its elements' errors in proportion.", "The states at the Fermi level are averaged over about 0.1 eV.", "A label such as Ga1 counts that element's sites, in the structure's order.", "The formation energy is relative to fcc Ca, hcp Sc (ferromagnetic in r²SCAN, unlike the real metal; the moments lower that metal by about 40 meV per Sc atom) and α-Ga.", "Our list of phases has no other structure of this formula, so none was compared."], "structure": {"cell": {"a": 3.447, "c": 10.262}, "sites": [["Ca", "1a", 0, 0, 0], ["Sc", "2g", 0, 0, 0.3429], ["Ga", "1d", 0.5, 0.5, 0.5], ["Ga", "2h", 0.5, 0.5, 0.1933]], "relaxed_in": "r²SCAN", "before_relaxation": {"source": "a calculated one from the Alexandria database", "space_group": "P4/mmm", "cell": {"a": 3.438, "c": 10.478}, "sites": [["Ca", "1a", 0, 0, 0], ["Sc", "2g", 0, 0, 0.3431], ["Ga", "1d", 0.5, 0.5, 0.5], ["Ga", "2h", 0.5, 0.5, 0.1912]]}}, "values": {"formation_energy_eV_per_atom": -0.578, "energy_above_hull_meV_per_atom": 56, "cohesive_energy_eV_per_atom": 3.69, "band_gap_eV": 0.0, "states_at_fermi_level_per_eV_per_atom": 0.55, "unenhanced_sommerfeld_coefficient_mJ_per_K2_per_mol_of_atoms": 1.3, "density_g_per_cm3": 4.62, "volume_Å3_per_atom": 20.32, "magnetic_order": "none", "dimensions_of_bonding": 3, "is_polar": false, "nearest_neighbours_Å": {"Sc–Ga": 2.88, "Ca–Ga": 3.14}, "neighbours": {"Ca": "8 Ga at 3.14 Å, 4 Ca at 3.45 Å and 2 Sc at 3.52 Å", "Sc": "8 Ga (4 at 2.88 and 4 at 2.92 Å), 5 Sc (1 at 3.22 and 4 at 3.45 Å) and 1 Ca at 3.52 Å", "Ga1": "8 Sc at 2.92 Å and 2 Ga at 3.15 Å", "Ga2": "4 Sc at 2.88 Å, 4 Ca at 3.14 Å and 1 Ga at 3.15 Å"}, "lowest_mixture_of_other_formulas": [{"formula": "ScGa", "space_group": "Cmcm", "share_of_atoms": 0.667, "formation_energy_eV_per_atom": -0.683, "structure_is_from": "the Materials Project"}, {"formula": "CaGa", "space_group": "Cmcm", "share_of_atoms": 0.333, "formation_energy_eV_per_atom": -0.534, "structure_is_from": "the Materials Project"}], "energy_above_that_mixture_meV_per_atom": 56}, "notes_on_the_results": {"notes": ["No lower state came from starting with parallel or opposed spins."]}, "run_times": {"relaxation_and_ground_state": ["The learned potential PET-MAD, first guess at the structure, which DFT may not use (6 atoms): 9 s on 4 vCPUs (AMD EPYC).", "r²SCAN single point, 11 runs: from 7 s (6 atoms, 256 k-points, light settings) to 18 s (12 atoms, 128 k-points, spin-polarised, light settings) on 4 vCPUs (AMD EPYC), summing to 2.4 min.", "r²SCAN relaxation (6 atoms, 324 k-points, 5 steps): 13 s on 4 vCPUs (AMD EPYC).", "r²SCAN relaxation (6 atoms, 726 k-points, 4 steps): 7 s on 16 vCPUs (AMD EPYC).", "r²SCAN single point with band energies (6 atoms, 384 k-points, bands at 196 k-points): 12 s on 4 vCPUs (AMD EPYC).", "Together these used 14 vCPU-minutes."]}}